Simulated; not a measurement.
{"formula": "Ag4ClF3", "space_group": "Pmmn", "property": "refractive index and optical absorption", "method": {"name": "r²SCAN by independent particles, moved to HSE06's gap, without excitons, local fields, phonons or spin–orbit coupling", "program": "dft", "known_error": "In our tests on 54 crystals with direct gaps over 1.2 eV, it missed the refractive index measured below the gap by 3% on average, while Abbe numbers were about a quarter too high, and absorption near the edge was often only half the measured."}, "notes": ["The onsets share the error of HSE06's gap. In our tests on 80 compounds of Cu or Ag, HSE06 missed the measured gap by 0.35 eV on average, and was usually too narrow.", "The remaining notes are on the crystal's structure and ground state.", "r²SCAN puts Cu's and Ag's filled d levels too high, so such a compound's gap is typically 1 to 2 eV too narrow, and can close."], "caution": "Some of these results are doubtful; see the notes after them.", "structure": {"origin_choice": 2, "cell": {"a": 5.092, "b": 9.93, "c": 5.118}, "sites": [["Ag", "2a", 0.25, 0.25, 0.1848], ["Ag", "2b", 0.25, 0.75, 0.2943], ["Ag", "4e", 0.25, 0.5178, 0.7367], ["Cl", "2a", 0.25, 0.25, 0.6859], ["F", "2b", 0.25, 0.75, 0.806], ["F", "4e", 0.25, -0.0002, 0.236]], "relaxed_in": "r²SCAN", "starting_structure": "a calculated one from the Alexandria database"}, "values": {"refractive_index_at_long_wavelengths": 1.97, "electronic_permittivity": 3.9, "refractive_index_at_589_nm": 2.04, "refractive_index_at_589_nm_by_polarisation": {"along a": 2.04, "along b": 2.03, "along c": 2.04}, "birefringence_at_long_wavelengths": 0.01, "birefringence_at_589_nm": 0.01, "abbe_number": null, "onset_of_direct_absorption_at_1_per_μm_eV": 3.45, "onset_above_band_gap_eV": 2.05, "onset_of_direct_absorption_at_10_per_μm_eV": 3.95, "direct_absorption_at_589_nm_per_μm": 0, "efficiency_of_an_ideal_solar_cell_0.5_μm_thick_by_direct_absorption_percent": 1.0}, "ground_state": {"method": "r²SCAN", "program": "dft", "energy_above_hull_meV_per_atom": 17, "magnetic_order": "none"}, "notes_on_the_results": {"notes": ["Every transition is moved up by 1.26 eV, which makes the least direct gap 2.19 eV, as in HSE06. The band gap in HSE06 is 1.40 eV, and without phonons nothing is absorbed between the two.", "The transition across r²SCAN's least direct gap, at Γ, is forbidden or nearly so: its Kane energy 2|p|²/m is under 0.01 eV. The first transition at that point whose mean Kane energy is 1 eV or more lies 2.71 eV higher.", "Direct absorption that is under 1 per μm, but can still matter in a thick piece, begins at the least direct gap of 2.19 eV.", "Some polarisation reaches 1 per μm at 3.36 eV, and at 3.55 eV all of them do, a spread of 0.19 eV. By axis, it is first reached at 3.44 eV along a, 3.55 eV along b and 3.36 eV along c.", "Up to 9 eV, the mean ε₂, smoothed by 0.1 eV, has peaks of 2.9 at 5.3 eV, 3.1 at 5.8 eV and 2.9 at 6.7 eV.", "The mean index rises by 0.0553 from 656 to 486 nm, for an Abbe number of 18.8, which doesn't count, since the crystal absorbs at or near those wavelengths.", "Sunlight (AM1.5G) offers 32.9 mA/cm² above the band gap of 1.40 eV, of which a film 500 nm thick on a mirror, with no reflection at its front, absorbs 1.0 by direct transitions. With only the radiative loss of a perfect absorber with that gap, a film's efficiency would be 1.0%. With so indirect a gap a real film also absorbs with a phonon's help, as silicon does, and could be far more efficient. That is as uncertain as the absorption near the edge.", "The shift exceeds the gap that it corrects, so the strength of the absorption near the edge is uncertain."]}, "run_times": {"this_property": ["HSE06 single point with band energies (16 atoms, 64 k-points, bands at 1 k-point): 59 s on 16 vCPUs (Intel Xeon).", "r²SCAN single point with independent-particle optics (16 atoms, 144 k-points, 72-point k-mesh for the optics, 158 bands, k·p interpolation between the k-points): 2.0 min on 4 vCPUs (Intel Xeon).", "r²SCAN single point with independent-particle optics (16 atoms, 144 k-points, 1 k-point for the optics, 22 empty bands): 43 s on 4 vCPUs (Intel Xeon).", "Together these used 27 vCPU-minutes."]}}